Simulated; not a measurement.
{"formula": "Yb4Mg3H14", "space_group": "P-62m", "property": "orbital make-up of the electronic states", "method": {"name": "r²SCAN, with Löwdin's projections of the states", "program": "our DFT code", "known_error": "In our tests on 61 crystals, our DFT code and VASP agreed within 0.05 eV on a centre and 1 point on a share nine times in ten, but another choice of orbitals often changes a share by 10 to 60% of itself, and typically moves a centre by 0.1 eV, or by 0.3 for an early metal's d and 0.7 for a metal's p."}, "notes": ["Our DFT code projects the states on free atoms' orbitals, made orthogonal by Löwdin's method, and our own script averages over energy, so counts and shares are approximate.", "A shell's centre is the mean energy of the middle 80% of its filled states, over all its element's atoms, and its marks are the means around their 10% and 90% points. Its count includes its share of the bonds, so a formally empty shell has one too.", "Energies are from the valence-band top, and states are counted down to −12 eV, or −17 for Yb 5d. A shell may have gaps between its marks, so its centre is a mean and needn't be a level. Weight in a distant band can pull a mark far out, and the centre too.", "The shares of the highest filled and the lowest empty state are means over any states that are degenerate with them. Those within 0.3 eV can differ, since a flatter band nearby can outweigh that state.", "The rest of the states lies in shells that aren't named, such as most elements' outer s, or in no orbital, as between the atoms. Most metals' empty p shells aren't projected on, so their neighbours' counts and shares take in part of that weight.", "The d shell of Yb is wide enough to take in part of the neighbours' states, so its weight in the filled states can be too high.", "These states are calculated without spin–orbit coupling, which would split Yb 4f.", "The remaining notes are on the crystal's structure and ground state.", "r²SCAN binds trivalent Yb too weakly, by about 0.6 eV for each Yb atom beyond its usual error, and divalent YbCl₂ by 0.4, in our tests against measurement.", "r²SCAN puts ytterbium's filled 4f states too high, so the real gap may be much wider than r²SCAN's.", "With spin–orbit coupling a gap in r²SCAN is usually too narrow, so it needn't be nearer the real one than the gap without."], "values": {"filled_shells": {"Yb 5d": {"electrons_per_atom": 1.8, "centre_eV": -4.95, "lower_mark_eV": -7.2, "upper_mark_eV": -2.2}, "Yb 4f": {"electrons_per_atom": 13.8, "centre_eV": -0.13, "lower_mark_eV": -0.2, "upper_mark_eV": 0.0}, "H 1s": {"electrons_per_atom": 1.3, "centre_eV": -5.22, "lower_mark_eV": -7.7, "upper_mark_eV": -3.8}}, "shares_within_0.3_eV_of_the_valence_band_top_percent": {"Yb 4f": 98, "Yb 5d": 1}, "shares_within_0.3_eV_of_the_conduction_band_bottom_percent": {"Yb 5d": 73, "Yb 4f": 7, "H 1s": 4, "the rest": 16}, "shares_of_the_highest_filled_state_percent": {"Yb 4f": 97, "Yb 5d": 2, "H 1s": 1}, "shares_of_the_lowest_empty_state_percent": {"Yb 5d": 72, "Yb 4f": 10, "H 1s": 3, "the rest": 14}}, "structure": {"cell": {"a": 6.115, "c": 6.712}, "sites": [["Yb", "2c", "1/3", "2/3", 0], ["Yb", "2e", 0, 0, 0.2339], ["Mg", "3g", 0.4383, 0, 0.5], ["H", "2d", "1/3", "2/3", 0.5], ["H", "3f", 0.7367, 0, 0], ["H", "3g", 0.7739, 0, 0.5], ["H", "6i", 0.382, 0, 0.2163]], "relaxed_in": "r²SCAN", "starting_structure": "a calculated one from the Materials Project"}, "ground_state": {"method": "r²SCAN", "program": "our DFT code", "energy_above_hull_meV_per_atom": 14, "magnetic_order": "none"}, "run_times": {"this_property": ["Our DFT code, r²SCAN single point with density of states (21 atoms, 180 k-points, 1,089-point k-mesh for the density of states): 29 s on 16 vCPUs (AMD EPYC)."]}}